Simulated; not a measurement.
{"formula": "C11H6ClO3P", "space_group": "P-1", "property": "orbital make-up of the electronic states", "method": {"name": "r²SCAN+rVV10, with Löwdin's projections of the states", "program": "our DFT code", "known_error": "In our tests on 61 crystals, our DFT code and VASP agreed within 0.05 eV on a centre and 1 point on a share nine times in ten, but another choice of orbitals often changes a share by 10 to 60% of itself, and typically moves a centre by 0.1 eV, or by 0.3 for an early metal's d and 0.7 for a metal's p."}, "notes": ["Our DFT code projects the states on free atoms' orbitals, made orthogonal by Löwdin's method, and our own script averages over energy, so counts and shares are approximate.", "A shell's centre is the mean energy of the middle 80% of its filled states, over all its element's atoms, and its marks are the means around their 10% and 90% points. Its count includes its share of the bonds, so a formally empty shell has one too.", "What a shell has below the lowest energy that is counted, as in the 2s bands of N, O and F, is left out, so its count can be short.", "Energies are from the valence-band top, and states are counted down to −12 eV. A shell may have gaps between its marks, so its centre is a mean and needn't be a level. Weight in a distant band can pull a mark far out, and the centre too.", "The shares of the highest filled and the lowest empty state are means over any states that are degenerate with them. Those within 0.3 eV can differ, since a flatter band nearby can outweigh that state.", "The rest of the states lies in shells that aren't named, such as most elements' outer s, or in no orbital, as between the atoms.", "The remaining notes are on the crystal's structure and ground state.", "In a crystal of molecules, the gap in r²SCAN+rVV10 was typically 35 to 45% narrower than by G₀W₀ in our tests."], "structure": {"cell": {"a": 6.876, "b": 8.263, "c": 10.111, "alpha": 104.67, "beta": 101.11, "gamma": 113.16}, "sites": [["C", "2i", 0.1672, 0.2843, 0.1985], ["C", "2i", 0.1811, 0.1189, 0.1971], ["C", "2i", 0.1895, 0.4091, 0.3264], ["C", "2i", 0.2185, 0.08, 0.3215], ["C", "2i", 0.2239, 0.3714, 0.4553], ["C", "2i", 0.2389, 0.4987, 0.5849], ["C", "2i", 0.2403, 0.2041, 0.4547], ["C", "2i", 0.2641, 0.4626, 0.7099], ["C", "2i", 0.2737, 0.1698, 0.5883], ["C", "2i", 0.282, 0.2999, 0.711], ["C", "2i", 0.2857, 0.9989, 0.593], ["H", "2i", 0.1413, 0.314, 0.0999], ["H", "2i", 0.165, 0.0198, 0.0968], ["H", "2i", 0.1821, 0.5392, 0.3319], ["H", "2i", 0.2292, 0.9522, 0.3167], ["H", "2i", 0.2299, 0.6262, 0.583], ["H", "2i", 0.271, 0.5564, 0.8093], ["P", "2i", 0.4033, 0.1426, 0.8855], ["O", "2i", 0.2623, 0.8681, 0.4943], ["O", "2i", 0.3033, 0.277, 0.8419], ["O", "2i", 0.3222, 0.9809, 0.7289], ["Cl", "2i", 0.2576, 0.6945, 0.0929]], "relaxed_in": "r²SCAN+rVV10", "starting_structure": "a measured one from the Crystallography Open Database"}, "values": {"filled_shells": {"C 2p": {"electrons_per_atom": 2.7, "centre_eV": -4.78, "lower_mark_eV": -9.5, "upper_mark_eV": -0.9}, "H 1s": {"electrons_per_atom": 0.7, "centre_eV": -5.57, "lower_mark_eV": -9.6, "upper_mark_eV": -2.9}, "P 3p": {"electrons_per_atom": 1.9, "centre_eV": -4.44, "lower_mark_eV": -9.4, "upper_mark_eV": -1.1}, "O 2p": {"electrons_per_atom": 4.5, "centre_eV": -4.79, "lower_mark_eV": -9.4, "upper_mark_eV": -1.6}, "Cl 3p": {"electrons_per_atom": 5.3, "centre_eV": -3.01, "lower_mark_eV": -6.3, "upper_mark_eV": -1.8}}, "shares_within_0.3_eV_of_the_valence_band_top_percent": {"C 2p": 92, "O 2p": 6, "Cl 3p": 1, "the rest": 1}, "shares_within_0.3_eV_of_the_conduction_band_bottom_percent": {"C 2p": 79, "O 2p": 14, "P 3p": 3, "Cl 3p": 1, "the rest": 4}, "shares_of_the_highest_filled_state_percent": {"C 2p": 92, "O 2p": 6, "Cl 3p": 1, "the rest": 1}, "shares_of_the_lowest_empty_state_percent": {"C 2p": 81, "O 2p": 12, "P 3p": 3, "the rest": 4}}, "ground_state": {"method": "r²SCAN+rVV10", "program": "our DFT code", "energy_above_hull_meV_per_atom": 249, "magnetic_order": "none"}, "run_times": {"this_property": ["Our DFT code, r²SCAN+rVV10 single point with density of states (44 atoms, 60 k-points, 480-point k-mesh for the density of states): 3.6 min on 16 vCPUs (Intel Xeon)."]}}